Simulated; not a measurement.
{"what": "Modifying a surface, as before an etch: added H, on a monolayer of MoS₂", "coverage": "16 H atoms in the cell, which is 11.5 per nm², or 1 for each (1×1) cell of the unreconstructed face", "series": "The coverage changes, through 2, 4, 8, 12 and 16 in the cell.", "method": "Plane-wave PAW DFT in our DFT code, with a smooth cutoff centred on 570 eV, a Γ-centred 3×3 mesh, a dipole correction, and Gaussian smearing of 0.02 eV, extrapolated to zero. Slabs and gases were relaxed in r²SCAN+rVV10. RPBE, rev-vdW-DF2 and HSE06 are single points on the r²SCAN+rVV10 structures and lattice, and of those only rev-vdW-DF2 has dispersion. The cell keeps the untreated lattice, so a modified layer can be strained. Energies have no zero-point, thermal or spin–orbit terms, and none is a barrier. Each slab's energy had a search for lower electronic states, spin-polarised ones included (a lighter one in HSE06). Each gas is the lowest of a few shapes, in each functional's own lowest spin, which needn't be the measured ground state.", "starting_surface": "Mo₁₆S₃₂, over 139.5 Å². The sheet has the bulk crystal's lattice, and its lowest plane of atoms is held.", "search": "Basin hopping with short anneals, on the learned potentials PET-MAD-XS and PET-MAD-S (1.6), which have no spin, tried 31,175 structures, with the added atoms on the surface, in its bonds and beneath it. From the lowest, 200 more were tried on another learned potential. In at least one round the lowest there didn't count, as part of its layer had come off or stood too high. The lowest structures at a neighbouring coverage (after a further search) and with other added elements were also tried here, first on a learned potential. The surface's own atoms could move, but none was added or lost. A structure didn't count if a molecule had come off (but for a hydride that hydrogen bonds hold), if two like added atoms had bonded, if one lay among the held atoms, or if it stood over 6 Å above the starting top. DFT calculated 16 of them and relaxed 14, with PET-MAD-S choosing the optimiser's steps. The lowest in this cell needn't be the real surface's form, nor one that it can reach.", "known_errors": "This surface's values haven't been checked against measurements. On elemental metals, r²SCAN+rVV10 overbound 14 measured adatoms by a mean 12% of their bonds (0.41 eV), and RPBE erred by 5%. Against nine measured enthalpies of reactions among main-group gases, the bare electronic energies were off by a mean 2% (0.16 eV) in r²SCAN+rVV10, 8% in RPBE, 5% in rev-vdW-DF2 and 2% in HSE06. Against four of tungsten's fluorides, which also lack spin–orbit coupling, r²SCAN+rVV10 overbound by a mean 7% (0.9 eV). Removal energies haven't been checked against measurements, and aren't etch rates. They can jump by several eV between coverages, with how well the hole heals. Of about 1,600 whose remaining atoms another calculation also reached, a fifth were over 10% lower with the rest in its lowest known form. RPBE's removal energies can be far below the others'. In one test each on Si, TiN and HfO₂, relaxing the slabs in RPBE at its own volume raised them by 1, 5 and 19% (up to 0.65 eV), which closed under a fifth of that difference. A second search, twice as hard and from another seed, ended over 0.05 eV a cell above or below the first in 3 of 78 plain overlayers, and in 33 of 76 rebuilt layers. Those 33 differed by a median 3% of the mean reaction energy (0.04 eV), and four by over 10%. On the same structures and one k-point, VASP differed from our DFT code by a mean 0.7% in both 173 reaction energies (0.01 eV) and 100 removal energies (0.03 eV). Lower structures can still have been missed. A rebuilt layer's shift of levels depends on the structure that its search ended in, which all the methods share. In 76 such layers a second search moved it by a mean 22% (0.24 eV) in r²SCAN+rVV10, and by up to 2 eV, with a change of sign. It moved 78 plain overlayers' shifts by a mean 4%, and seven of those by 0.05 to 0.5 eV.", "reaction_energies_eV (negative is downhill)": [{"reaction": "1/2 H₂(g) → H(surface)", "methods_on_its_sign": "they agree"}, {"reaction": "H(g) → H(surface)", "methods_on_its_sign": "they agree"}], "taking_off_an_atom": {"about": "The energy to take one atom of the surface into the gas, alone or with ligands from within 5 Å. PET-MAD-S ranked up to 12 unlike atoms that have enough within that reach, mostly with only their own and the nearest others, and DFT relaxed what the easiest of those left behind. That had no further search, so each value is an upper bound on its reaction's energy in this cell. A lone atom was taken from a modified site. Bonds and moves are net changes, since a like atom can drop into the hole. Only these products were tried.", "from_this_surface": [{"leaves_as": "H₂S(g)", "its_unpaired_electrons_in_r²SCAN+rVV10": 0, "energy_eV": {"RPBE": -1.77, "rev-vdW-DF2": -0.86, "HSE06": -1.34}, "methods_on_the_sign": "they agree", "bonds_cut": {"Mo–S": 1}, "net_bonds_gained_by_the_rest": {"Mo–H": -1}, "its_ligands": "It had 2 of its 2 ligands already.", "atoms_tried": 12, "largest_move_of_the_rest_Å": 2.03}], "from_the_starting_surface": [{"leaves_as": "S(g)", "its_unpaired_electrons_in_r²SCAN+rVV10": 2, "energy_eV": {"r²SCAN+rVV10": 6.11, "RPBE": 5.17, "rev-vdW-DF2": 6.06, "HSE06": 5.93}, "methods_on_the_sign": "they agree", "bonds_cut": {"Mo–S": 3}, "atoms_tried": 1, "largest_move_of_the_rest_Å": 0.07}]}, "levels_eV": {"about": "The edges are the highest filled and lowest empty levels on the mesh, from the vacuum over the top face.", "edges": {"r²SCAN+rVV10": {"before": {"whole_slab": [-6.16, -4.4]}, "after": {"whole_slab": [-4.69, -4.23]}}, "HSE06": {"before": {"whole_slab": [-6.38, -4.23]}, "after": {"whole_slab": [-4.83, -4.02]}}}, "rise_of_the_vacuum_level_over_the_held_atoms'_potential": {"RPBE": -0.38, "rev-vdW-DF2": -0.39, "HSE06": -0.41}}, "other_structures": {"others_that_r²SCAN+rVV10_relaxed_to_within_0.01_to_0.2_eV_a_cell": 1, "some_with_other_sites_or_bonds (which needn't be the next lowest)": [{"r²SCAN+rVV10_energy_above_this_one_eV_a_cell": 2.01, "added_atoms": "4 H bonded to 1 Mo; 4 H bonded to 1 S; 4 H bonded to 2 Mo; 4 H bonded to 3 Mo. Broken bonds of the surface's own: 8."}]}, "structure": {"about": "Relaxed in r²SCAN+rVV10, in Cartesian Å, and without its 0 deepest atoms.", "cell": [[12.693, 0.0, 0.0], [-6.346, 10.992, 0.0], [0.0, 0.0, 23.0]], "added": ["H 3.28 10.87 6.64", "H 7.70 0.53 6.48", "H 6.23 5.35 6.46", "H 4.29 5.93 6.37", "H 4.89 8.04 6.36", "H 7.90 2.87 6.36", "H 1.79 2.91 6.25", "H 8.77 0.63 4.53", "H 7.14 0.51 4.51", "H 6.52 4.28 4.50", "H 5.41 6.17 4.48", "H 3.13 9.11 4.40", "H 4.78 2.88 4.07", "H 3.30 5.48 4.00", "H 4.71 8.12 3.99", "H 7.85 2.67 3.98"], "others": ["S 2.09 10.26 6.42", "S 6.77 2.14 6.26", "S 3.62 7.56 6.25", "S 5.07 4.67 6.24", "S 2.77 3.44 5.45", "S 4.62 0.78 5.15", "S 1.41 6.40 5.14", "S 6.38 9.17 5.14", "S 9.55 3.68 5.13", "S 7.92 6.41 5.12", "S -1.62 6.41 5.11", "S -3.20 9.14 5.11", "S 11.09 0.88 5.11", "S -0.10 3.65 5.10", "S 1.52 0.84 5.10", "S -0.08 9.12 5.08", "Mo 1.65 10.12 3.70", "Mo 3.13 7.39 3.69", "Mo 6.30 1.79 3.67", "Mo 4.93 4.66 3.64", "Mo 1.55 4.55 3.61", "Mo 3.13 1.82 3.61", "Mo -3.19 7.32 3.56", "Mo -0.02 1.82 3.55", "Mo -1.60 4.59 3.54", "Mo -4.77 10.06 3.54", "Mo -0.04 7.32 3.54", "Mo -1.63 10.06 3.54", "Mo 9.56 1.84 3.53", "Mo 7.97 4.62 3.52", "Mo 4.78 10.06 3.52", "Mo 6.40 7.35 3.51", "S 7.93 6.41 2.01", "S 7.93 0.92 2.01", "S 6.35 3.67 2.01", "S 4.76 6.41 2.01", "S 9.52 3.67 2.01", "S -1.59 6.41 2.01", "S 0.00 9.16 2.01", "S 3.17 9.16 2.01", "S 1.59 6.41 2.01", "S -3.17 9.16 2.01", "S 6.35 9.16 2.01", "S 3.17 3.67 2.01", "S 4.76 0.92 2.01", "S 11.10 0.92 2.01", "S 0.00 3.67 2.01", "S 1.59 0.92 2.00"]}, "run_times": ["r²SCAN+rVV10 relaxation of the starting surface in our DFT code, with other functionals' single points (48 atoms): 445 s on 16 vCPUs (AMD EPYC).", "r²SCAN+rVV10 relaxations of a gas in our DFT code, with other functionals' single points, 4 runs (1 to 3 atoms): 29 to 671 s each on 8 vCPUs (AMD EPYC).", "relaxations with the treatment undone, on the learned potential PET-MAD-S (1.6): 18 s on 16 vCPUs (Intel Xeon 6975P-C).", "r²SCAN+rVV10 relaxations of the surfaces that products leave behind, in our DFT code, with other functionals' single points, 2 runs (47 to 61 atoms): 593 to 5,976 s each on 16 vCPUs (AMD EPYC, Intel Xeon).", "HSE06 single points in our DFT code, from r²SCAN+rVV10's states (47 atoms): 60 s on one H100.", "basin hopping on the learned potentials PET-MAD-XS and PET-MAD-S (1.6), 3 runs (64 atoms): 2,030 to 3,925 s each on 16 vCPUs (AMD EPYC, Intel Xeon).", "random changes to structures, with no calculation: 5 s on 4 vCPUs (AMD EPYC).", "relaxations with a learned potential, and not DFT, 2 runs (64 atoms): 6 to 45 s each on one shared H100.", "r²SCAN+rVV10 relaxations of a coverage's candidates in our DFT code, with other functionals' single points (64 atoms): 11,843 s on 16 vCPUs (AMD EPYC).", "HSE06 single points in our DFT code, from r²SCAN+rVV10's states (61 atoms): 6,194 s on 32 vCPUs (AMD EPYC 9755)."]}